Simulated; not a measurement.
{"formula": "Sc3PbB", "space_group": "Pm-3m", "property": "Seebeck coefficient against doping and temperature", "of": {"carriers": "holes"}, "method": {"name": "Boltzmann equation at a constant relaxation time, on r²SCAN's bands with spin–orbit coupling", "program": "The DFT code and BoltzTraP2 26.3.1", "known_error": "In our tests on six undoped semimetals at 300 K, it had the wrong sign in four, and missed the measured coefficients by 9 to 177 μV/K. In later tests with the DFT code on ScAs and WSi₂, whose bands overlap by over 1 eV, it had the right signs, and missed their small coefficients by up to 7 μV/K. Our only test on a doped crystal whose bands overlap by over 0.1 eV in r²SCAN was Cu₃SbSe₄, which is really a semiconductor, and there it missed measured coefficients by up to 340 μV/K."}, "notes": ["BoltzTraP2 interpolated the bands from 345 k-points that symmetry leaves distinct, and misses further points near the edges by about 2 meV.", "Each mass is that of one parabolic band with as many holes and the same conductivity or Seebeck coefficient. Those are of the holes alone, and count the undoped crystal's own among them.", "While one sign of carrier conducts, the coefficient depends on how the relaxation time changes with energy, and not on its length. The second set of values has scattering in proportion to the density of states, which in doped crystals missed measurements by more, nearly always falling short, and sometimes had the wrong sign. Among undoped semimetals it had the measured sign in CoSi, NbP, NbAs, TaAs and ScAs, but on r²SCAN's bands not in Fe₂VAl.", "Doping only moves the Fermi level in the static crystal's bands, which is crude at 10²¹ per cm³. Phonon drag and polarons are left out, and whether the crystal can be so doped or so heated isn't calculated."], "caution": "Some of these results are doubtful; see the notes after them.", "structure": {"cell": {"a": 4.671}, "sites": [["Sc", "3c", 0, 0.5, 0.5], ["Pb", "1a", 0, 0, 0], ["B", "1b", 0.5, 0.5, 0.5]], "relaxed_in": "r²SCAN", "starting_structure": "a measured one from the Crystallography Open Database"}, "values": {"net_doping_per_cm3": [1e+18, 1e+19, 1e+20, 1e+21], "seebeck_coefficient_microvolt_per_K": {"300 K": [40, 40, 42, 33], "600 K": [39, 40, 44, 57], "900 K": [36, 37, 41, 63]}, "seebeck_coefficient_with_scattering_by_density_of_states_microvolt_per_K": {"300 K": [25, 26, 32, 33], "600 K": [24, 24, 29, 48], "900 K": [28, 28, 31, 48]}, "conductivity_over_relaxation_time_1e18_per_ohm_m_s": {"300 K": [35, 35, 36, 55], "600 K": [41, 41, 42, 57], "900 K": [49, 49, 49, 62]}, "undoped_seebeck_coefficient_microvolt_per_K": {"300 K": 40, "600 K": 39, "900 K": 36}, "undoped_seebeck_coefficient_with_scattering_by_density_of_states_microvolt_per_K": {"300 K": 25, "600 K": 24, "900 K": 28}, "undoped_conductivity_over_relaxation_time_1e18_per_ohm_m_s": {"300 K": 35, "600 K": 41, "900 K": 49}, "undoped_carriers_of_each_sign_per_cm3": {"300 K": 2.7e+20, "600 K": 4.3e+20, "900 K": 6.2e+20}, "fermi_level_below_the_valence_band_top_eV": {"300 K": [0.05, 0.05, 0.06, 0.14], "600 K": [0.05, 0.05, 0.06, 0.14], "900 K": [0.05, 0.05, 0.06, 0.14]}, "conductivity_mass_in_electron_masses": {"300 K": [0.4, 0.4, 0.41, 0.55], "600 K": [0.52, 0.52, 0.52, 0.62], "900 K": [0.61, 0.62, 0.62, 0.69]}, "seebeck_mass_in_electron_masses": {"300 K": [2.3, 2.3, 2.2, 1.6], "600 K": [1.9, 1.9, 1.9, 1.7], "900 K": [1.8, 1.8, 1.8, 1.7]}, "highest_power_factor_over_relaxation_time_1e10_W_per_m_K2_s": {"300 K": 7.0, "600 K": 19, "900 K": 25}, "doping_at_that_power_factor_per_cm3": {"300 K": 3e+20, "600 K": 1e+21, "900 K": 1e+21}, "seebeck_coefficient_at_that_power_factor_microvolt_per_K": {"300 K": 41, "600 K": 57, "900 K": 63}, "overlap_of_these_bands_eV": 0.12}, "ground_state": {"method": "r²SCAN", "program": "dft", "energy_above_hull_meV_per_atom": 0, "magnetic_order": "none"}, "notes_on_the_results": {"notes": ["The undoped crystal's own electrons and holes change the coefficient by 10 μV/K or more up to 10²¹ per cm³ at 300 K, up to 10²¹ at 600 K and up to 10²¹ at 900 K, and the second set's often at heavier doping and lower temperature too. Those values hang on the overlap, and on giving electrons and holes the same relaxation time. r²SCAN can close a real gap. HSE06 gives these bands no gap.", "The bands have an overlap of 0.12 eV, against an overlap of 0.15 eV without spin–orbit coupling. A narrow gap or an overlap can change much with the method, and these results with it.", "Within 0.3 eV of their top, the valence bands have maxima at Γ (one valley) and at a point near k = (0.14, 0.14, 0) (12 valleys, 0.01 eV lower). Here k is in the reciprocal axes of the conventional cell. Valleys with a barrier of under 15 meV between them count as one.", "If the real crystal has a gap, even HSE06 may leave it too narrow or closed, since the structure was relaxed without one, which can move the bonds that set it.", "The undoped values hang on the overlap, and the coefficient above all on the assumption that electrons and holes have the same relaxation time.", "The highest power factor is sought among the dopings of 10¹⁷ to 10²¹ per cm³ that give the coefficient the carriers' own sign, and leave the Fermi level within 0.5 eV of the overlap. At 600 and 900 K it is still rising at one of those limits. At 300, 600 and 900 K its coefficient is under 100 μV/K in size, so the carriers' own conduction of heat would leave a poor thermoelectric."]}, "run_times": {"this_property": ["r²SCAN+SOC single point with band energies (5 atoms, 500 k-points, bands at 28 k-points): 13 s on 4 vCPUs (AMD EPYC).", "r²SCAN+SOC single point with band energies, 3 runs (5 atoms, 500 k-points): from 6 s (bands at 55 k-points) to 8 s (bands at 206 k-points) on 16 vCPUs (AMD EPYC), summing to 22 s.", "BoltzTraP2, band interpolation and Boltzmann transport (5 atoms, 8 bands, 345 irreducible k-points): 13 s on 4 vCPUs (Intel Xeon).", "BoltzTraP2, band interpolation and search for valleys (5 atoms, 8 bands, 345 irreducible k-points): 14 s on 4 vCPUs (Intel Xeon).", "Together these used 8.5 vCPU-minutes."]}}